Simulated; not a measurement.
{"formula": "Zr2MnB2", "space_group": "P4/mbm", "property": "orbital make-up of the electronic states", "method": {"name": "r²SCAN, with Löwdin's projections of the states", "program": "our DFT code", "known_error": "In our tests on 61 crystals, our DFT code and VASP agreed within 0.05 eV on a centre and 1 point on a share nine times in ten, but another choice of orbitals often changes a share by 10 to 60% of itself, and typically moves a centre by 0.1 eV, or by 0.3 for an early metal's d and 0.7 for a metal's p."}, "notes": ["Our DFT code projects the states on free atoms' orbitals, made orthogonal by Löwdin's method, and our own script averages over energy, so counts and shares are approximate.", "A shell's centre is the mean energy of the middle 80% of its filled states, over all its element's atoms, and its marks are the means around their 10% and 90% points. Its count includes its share of the bonds, so a formally empty shell has one too.", "Energies are from the Fermi level, and states are counted down to −12 eV, or −17 for Zr 4d and B 2p. A shell may have gaps between its marks, so its centre is a mean and needn't be a level. Weight in a distant band can pull a mark far out, and the centre too.", "Densities of states are of both spins, and are converged to about 5%, except beside narrow peaks and in dips. Those at the Fermi level are averaged over about 0.1 eV, so beside a steep edge they take in its tail.", "The rest of the states lies in shells that aren't named, such as most elements' outer s, or in no orbital, as between the atoms. Most metals' empty p shells aren't projected on, so their neighbours' counts and shares take in part of that weight.", "The remaining notes are on the crystal's structure and ground state.", "r²SCAN can give a metal moments that are too large, or that the real one lacks, and can choose the wrong order."], "caution": "The crystal's structure or ground state is in some doubt; see the notes after the results.", "values": {"filled_shells": {"Zr 4d": {"electrons_per_atom": 3.0, "centre_eV": -2.42, "lower_mark_eV": -6.1, "upper_mark_eV": -0.4}, "Mn 3d": {"electrons_per_atom": 5.6, "centre_eV": -2.59, "lower_mark_eV": -3.8, "upper_mark_eV": -0.6}, "B 2p": {"electrons_per_atom": 2.6, "centre_eV": -2.85, "lower_mark_eV": -6.0, "upper_mark_eV": -1.1}}, "states_at_the_fermi_level_per_eV_per_atom": 0.7, "mean_states_per_eV_per_atom_in_ranges_from_the_fermi_level": {"−1.5 to 0 eV": 0.55, "−0.3 to 0 eV": 0.72, "0 to 0.3 eV": 0.79, "0 to 1.5 eV": 0.49}, "shares_at_the_fermi_level_percent": {"Zr 4d": 46, "Mn 3d": 37, "B 2p": 11, "the rest": 6}, "states_at_the_fermi_level_per_eV_per_atom_of_its_element": {"Zr 4d": 0.81, "Mn 3d": 1.29, "B 2p": 0.19}}, "structure": {"cell": {"a": 6.157, "c": 3.539}, "sites": [["Zr", "4g", 0.1809, 0.6809, 0], ["Mn", "2b", 0, 0, 0.5], ["B", "4h", 0.3957, 0.8957, 0.5]], "relaxed_in": "r²SCAN", "starting_structure": "a calculated one from the Alexandria database"}, "ground_state": {"method": "r²SCAN", "program": "our DFT code", "energy_above_hull_meV_per_atom": 134, "magnetic_order": "antiferromagnetic"}, "notes_on_the_results": {"notes": ["Within 1.5 eV of the Fermi level the density of states, per eV and atom and averaged over about 0.1 eV, is highest (0.85) at +0.25 eV. It stays above half of that from −0.53 to +0.83 eV. Within 1.5 eV of the Fermi level it is lowest (0.18) at +1.05 eV.", "The remaining notes are on the crystal's structure and ground state.", "In its magnetic order, a distortion strains the crystal by up to 0.6%, which is averaged out in the structure that is given."]}, "run_times": {"this_property": ["Our DFT code, r²SCAN single point with density of states (20 atoms, 160 k-points, 1,216-point k-mesh for the density of states, spin-polarised): 1.9 min on 16 vCPUs (Intel Xeon)."]}}